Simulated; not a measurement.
{"formula": "YbSnF6", "space_group": "R-3", "property": "magnetic ground state among collinear orders", "method": {"name": "r²SCAN", "program": "dft", "known_error": "On compounds of Ce, Yb and the actinides in our tests, it told rightly whether a magnet has a net moment or is an antiferromagnet in 29 of 41, and gave moments to 30 of 43 that have no magnetic order. Its competing phases and elements may have used any of our builds. Put on one zero, their energies agreed within 0.13 meV per atom in nine of ten, but about one magnetic run in fifty ended in another state."}, "notes": ["The moments are spins alone, and a site's is that within a sphere whose radius is about 0.4 of its atom's shortest bond.", "The values with spin–orbit coupling rest on a further run, with no atom moved and the spins started along c. All the others leave it out.", "r²SCAN binds trivalent Yb too weakly, by about 0.6 eV for each Yb atom beyond its usual error, and divalent YbCl₂ by 0.4, in our tests against measurement.", "r²SCAN can give a metal moments that are too large, or that the real one lacks, and can choose the wrong order."], "caution": "Some of these results are doubtful; see the notes after them.", "values": {"magnetic_order": "antiferromagnetic", "kind_of_order_is_decided_in_this_method": false, "net_moment_μB_per_formula_unit": 0.0, "site_moments_μB": {"Yb": [0.26, -0.26]}, "with_spin_orbit": {"sizes_of_spin_moments_μB": {"Yb": 0.17}}, "without_it_on_the_same_k_points": {"sizes_of_spin_moments_μB": {"Yb": 0.28}}, "list_of_orders": [{"order": "parallel spins", "energy_meV_per_magnetic_atom": 0}, {"order": "the ground state's order (spins opposed in 2/3 of the Yb–Yb pairs at 5.86 Å and 1/3 at 5.96 Å)", "energy_meV_per_magnetic_atom": 0.0}, {"order": "spins opposed in 2/3 of the Yb–Yb pairs at 5.86 Å and 2/3 at 5.96 Å", "energy_meV_per_magnetic_atom": 0.8}, {"order": "spins opposed in none of the Yb–Yb pairs at 5.86 Å and all at 5.96 Å", "energy_meV_per_magnetic_atom": 4.1}]}, "structure": {"cell": {"a": 5.862, "c": 14.728}, "sites": [["Yb", "3a", 0, 0, 0], ["Sn", "3b", 0, 0, 0.5], ["F", "18f", 0.0195, 0.4398, 0.2459]], "relaxed_in": "r²SCAN", "starting_structure": "a guess, made by putting other elements into another crystal's structure, and relaxing or resizing it with learned potentials"}, "ground_state": {"method": "r²SCAN", "program": "dft", "energy_above_hull_meV_per_atom": 113}, "notes_on_the_results": {"notes": ["By their coarse meshes of k-points, the list's energies can be several meV off.", "The magnetic order is undecided, since the lowest states are too close to rank with confidence. The values are for one of them. Spins are opposed in 2/3 of the Yb–Yb pairs at 5.86 Å and in 1/3 at 5.96 Å. The spins form alternating (101) layers, 4.8 Å apart.", "This is the lowest state found from seven collinear starts. The list's distances and energies, per Yb, are from rougher runs with fewer k-points, on the structure relaxed from parallel spins. With the full k-points, and relaxed only where that promised a gain, this state lies 0.6 meV per Yb below parallel spins. Relaxing this order promised next to no gain, so its structure is the one to which the parallel start relaxed. The list leaves out the state without moments, which lies at +17.0.", "r²SCAN puts ytterbium's filled 4f states too high, which often closes a gap. In that functional the crystal's electrons nearly fill whole bands, so the real one may well be a semiconductor.", "Spin–orbit coupling takes the ground state's density of states at the Fermi level from 0.47 to 0.58 per eV per atom.", "Its moment on Yb probably comes from its 4f states lying too high, since divalent Yb has none."]}}